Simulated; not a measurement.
{"reaction": "Fe(dmae)2 → Fe(dmae) + dmae", "what": "Loss of dmae from bis(2-dimethylaminoethoxo)iron as a radical, in the gas", "ligands": {"dmae": "2-dimethylaminoethoxo"}, "about": "Each species is calculated as one uncharged molecule in vacuum, in its lowest form found, whatever its form in a real solid, liquid or vapour. Molecules are chosen to fill series, and some have never been made.", "series": ["Loss of dmae from M(dmae)2 as a radical, in the gas", "Loss of X from FeX2 as a radical, in the gas"], "method": {"program": "The DFT code, in Gaussian basis sets, with all electrons and scalar relativity (X2C).", "structures": "Shapes, conformers and spins were searched with the learned potential OrbMol-v2. The lowest few of each spin were then relaxed in PBE0-D3(BJ), which also gave the harmonic vibrations. That used x2c-TZVPPall on C and H, and the energies' basis on other atoms.", "energies": "Single points on those structures, each with a search for lower electronic states, in x2c-TZVPPall (quadruple zeta from K on) with added diffuse functions, and with no counterpoise correction. Open shells are unrestricted, and so is a singlet where that lowers it. Each species has the spin that is lowest in ωB97M-V, which is the main method. ωB97M(2) is a double hybrid. Its second-order term can fail badly for a partly filled d shell, above all in the first row.", "thermal_terms": "An ideal gas at 1 bar, of rigid rotors with PBE0-D3(BJ)'s unscaled harmonic vibrations. The entropy of modes under about 100 cm⁻¹ is damped by Grimme's formula. Only one conformer counts, so entropies and free energies of floppy molecules are rough. All the methods share these terms, and the spin–orbit shift.", "charges_and_bond_orders": "Intrinsic charges and spin populations come from the DFT code's own form of intrinsic atomic orbitals, and bond orders are Wiberg–Mayer indices in similar orbitals.", "spin_orbit_coupling": "Only degenerate radicals' first-order lowering is counted, from their PBE0 orbitals, or for a free atom from the DFT code's built-in PBE atom."}, "check_against_measurements": "This reaction counts as unchecked, as the check had too few cases like it. On 30 measured transition metals' bond enthalpies (nearly all to F, Cl or methyl, and none of them to Zr or Hf), ωB97M-V is off by a mean of 18 kJ/mol (4.8%), and passes the marks that were set beforehand.", "check_of_the_search": "Of 139 random reactions that were searched again, with 2.5 times the effort and other random starts, 0 of 263 species and 2 of 32 saddles came out over 4 kJ/mol lower. The largest fall in a barrier was 41 kJ/mol (13%). The reaction enthalpies moved by a mean of 0.1 kJ/mol (0.04%). That leaves out 1 whose repeat hadn't ended.", "doubts": ["Some of these results are doubtful; see the notes after them."], "products_less_reactants": {"enthalpy_at_298_K_kJ_per_mol": {"ωB97M-V": 469.4, "PBE0-D3(BJ)": 429.3, "r²SCAN-D4": 422.1, "ωB97M(2)": 462.9}, "agreement": "The 4 values agree on its sign. They span 47 kJ/mol, or 10% of ωB97M-V's.", "its_parts_kJ_per_mol": {"ωB97M-V electronic energy": 479.7, "spin–orbit shift": 0.0, "PBE0-D3(BJ) zero-point energy": -10.9, "heating to 298 K": 0.5}, "PBE0-D3(BJ)_entropy_at_298_K_J_per_mol_K": 213, "ωB97M-V_Gibbs_energy_at_1_bar_kJ_per_mol": {"298 K": 406, "500 K": 360, "700 K": 315}, "D3(BJ)_dispersion's_part_of_PBE0's_value_kJ_per_mol": 22.9}, "the_broken_bond_in_PBE0-D3(BJ)": {"ligand": "dmae", "binds": "by 2 of its 2 possible donor atoms", "distances_Å": {"Fe–O": 1.874, "Fe–N": 2.225}, "sum_of_those_bonds'_orders": 0.68, "ligand's_intrinsic_charge_e": -0.62, "ligand's_Bader_charge_e": -0.66, "electronic_energy_to_part_the_unrelaxed_fragments_kJ_per_mol": 474, "their_relaxation_afterwards_kJ_per_mol": {"the rest": -2, "the ligand": -33}}, "ceilings_on_the_rate": {"method": "A rough ceiling, as no path was searched: the equilibrium constant, times the rate at which the two products would rejoin if every collision of hard spheres 5 Å across did so, and at most kT/h. A barrier to rejoining, a change of spin or the need to line up makes the real rate lower, perhaps by powers of ten. It's the forward rate alone, in the high-pressure limit, so a small molecule at a reactor's pressure can be far slower, and a surface far faster. The rates aren't checked against measurements, and an error of 10 kJ/mol changes one 8-fold at 300 °C. The methods share their entropies, whose error can be tenfold too, and isn't in the spread.", "200 °C": {"log10_of_the_rate_per_s": {"ωB97M-V": -30.7, "PBE0-D3(BJ)": -26.3, "r²SCAN-D4": -25.5, "ωB97M(2)": -30.0}, "spread_across_methods_in_powers_of_ten": 5.2, "in_ωB97M-V": {"set_by": "the products' parting", "ΔH_kJ_per_mol": 468, "log10_of_the_prefactor_of_exp(−ΔH/RT)_per_s": 20.9}}, "300 °C": {"log10_of_the_rate_per_s": {"ωB97M-V": -21.7, "PBE0-D3(BJ)": -18.0, "r²SCAN-D4": -17.4, "ωB97M(2)": -21.1}, "spread_across_methods_in_powers_of_ten": 4.3, "in_ωB97M-V": {"set_by": "the products' parting", "ΔH_kJ_per_mol": 467, "log10_of_the_prefactor_of_exp(−ΔH/RT)_per_s": 20.9}}, "400 °C": {"log10_of_the_rate_per_s": {"ωB97M-V": -15.3, "PBE0-D3(BJ)": -12.2, "r²SCAN-D4": -11.6, "ωB97M(2)": -14.8}, "spread_across_methods_in_powers_of_ten": 3.7, "in_ωB97M-V": {"set_by": "the products' parting", "ΔH_kJ_per_mol": 465, "log10_of_the_prefactor_of_exp(−ΔH/RT)_per_s": 20.8}}}, "species": [{"species": "Fe(dmae)2", "name": "bis(2-dimethylaminoethoxo)iron", "formula": "C8H20FeN2O2", "spin": "quintet", "⟨S²⟩_in_ωB97M-V": 6.015, "spins_tried": ["singlet", "triplet", "quintet"], "electronic_energies_of_other_low_spins_over_this_one_kJ_per_mol": {"triplet": {"ωB97M-V": 13.0, "PBE0-D3(BJ)": 34.4, "r²SCAN-D4": 4.8, "ωB97M(2)": -18.4}, "broken-symmetry singlet (a mixture of spins, with ⟨S²⟩ = 0.89 in ωB97M-V)": {"ωB97M-V": 64.7, "PBE0-D3(BJ)": 82.2, "r²SCAN-D4": 41.5, "ωB97M(2)": 26.6}}, "starts_relaxed": {"by the learned potential": 74, "by DFT, until clearly higher": 5}, "in_PBE0-D3(BJ)": {"bonds_to_the_centre": [{"ligand": "dmae", "count": 2, "binds": "by 2 of its 2 possible donor atoms", "distances_Å": {"Fe–O": 1.874, "Fe–N": 2.225}, "sum_of_those_bonds'_orders": 0.68, "ligand's_intrinsic_charge_e": -0.62}], "angles_degrees": {"N–Fe–N": [122], "N–Fe–O": [84, 103], "O–Fe–O": [165]}, "centre's_charge_e": {"intrinsic": 1.24, "Bader": 1.32}, "centre's_intrinsic_spin_population": 3.68, "dipole_moment_D": 3.26, "highest_filled_level_eV": -5.03, "orbital_gap_eV": 4.71, "zero_point_energy_kJ_per_mol": 758.5, "entropy_at_298_K_J_per_mol_K": 536, "strongest_harmonic_infrared_bands_[cm⁻¹,km/mol]": [[605, 98], [1154, 348], [2929, 226], [2987, 336], [2996, 237]], "atoms_Å": "Fe 0.000 0.000 0.000; O 0.068 1.632 0.918; C -0.371 1.623 2.225; C -1.435 0.548 2.441; N -0.999 -0.722 1.852; C -2.105 -1.638 1.633; C 0.036 -1.367 2.649; H 0.462 1.462 2.932; H -0.817 2.589 2.508; H -1.685 0.427 3.507; H -2.342 0.849 1.911; H -2.561 -1.961 2.580; H -2.870 -1.151 1.028; H -1.744 -2.515 1.096; H 0.875 -0.688 2.794; H 0.395 -2.253 2.123; H -0.345 -1.666 3.636; O 0.403 -1.582 -0.919; C -0.035 -1.665 -2.225; C -1.302 -0.838 -2.434; N -1.140 0.495 -1.846; C -2.412 1.159 -1.621; C -0.267 1.344 -2.648; H -0.270 -2.703 -2.506; H 0.742 -1.333 -2.936; H -2.123 -1.323 -1.900; H -1.578 -0.772 -3.498; H -2.241 2.092 -1.085; H -3.054 0.522 -1.013; H -2.930 1.378 -2.566; H 0.696 0.855 -2.797; H -0.707 1.555 -3.632; H -0.099 2.284 -2.123"}}, {"species": "Fe(dmae)", "name": "(2-dimethylaminoethoxo)iron", "formula": "C4H10FeNO", "spin": "sextet", "⟨S²⟩_in_ωB97M-V": 8.757, "spins_tried": ["doublet", "quartet", "sextet"], "electronic_energies_of_other_low_spins_over_this_one_kJ_per_mol": {"broken-symmetry quartet (a mixture of spins, with ⟨S²⟩ = 4.49 in ωB97M-V)": {"ωB97M-V": 14.2, "PBE0-D3(BJ)": 39.0, "r²SCAN-D4": 34.8, "ωB97M(2)": 33.9}}, "starts_relaxed": {"by the learned potential": 58, "by DFT, until clearly higher": 3}, "in_PBE0-D3(BJ)": {"bonds_to_the_centre": [{"ligand": "dmae", "count": 1, "binds": "by 2 of its 2 possible donor atoms", "distances_Å": {"Fe–O": 1.85, "Fe–N": 2.261}, "sum_of_those_bonds'_orders": 0.73, "ligand's_intrinsic_charge_e": -0.67}], "angles_degrees": {"N–Fe–O": [82]}, "centre's_charge_e": {"intrinsic": 0.67, "Bader": 0.63}, "centre's_intrinsic_spin_population": 4.64, "dipole_moment_D": 4.45, "highest_filled_level_eV": -4.39, "orbital_gap_eV": 2.93, "zero_point_energy_kJ_per_mol": 379.3, "entropy_at_298_K_J_per_mol_K": 394, "strongest_harmonic_infrared_bands_[cm⁻¹,km/mol]": [[557, 68], [1152, 147], [1493, 37], [2958, 72], [3004, 228]], "atoms_Å": "Fe 0.000 0.000 0.000; O 1.260 1.321 0.301; C 1.068 2.218 1.338; C -0.408 2.302 1.703; N -0.985 0.955 1.798; C -2.439 0.997 1.773; C -0.523 0.259 2.993; H 1.406 3.226 1.060; H 1.660 1.934 2.223; H -0.938 2.818 0.898; H -0.570 2.865 2.634; H -2.777 1.489 0.861; H -2.836 -0.018 1.785; H -2.841 1.543 2.638; H 0.565 0.197 2.994; H -0.926 -0.754 3.003; H -0.846 0.777 3.906"}}, {"species": "dmae", "name": "2-dimethylaminoethoxyl radical", "formula": "C4H10NO", "smiles": "CN(C)CC[O]", "spin": "doublet", "⟨S²⟩_in_ωB97M-V": 0.758}], "notes_on_the_results": {"doubts": ["Without the double hybrid the functionals' values of the reaction energy still span 47 kJ/mol, and no CCSD(T) decides between them.", "The methods disagree on the spin of Fe(dmae)2: the triplet is lower in ωB97M(2). Every value is for the quintet."]}, "run_times": ["search over shapes, conformers and spins, with the learned potential OrbMol-v2, 3 runs (16 to 33 atoms): 59 to 523 s each on 4 vCPUs (AMD EPYC, Intel Xeon).", "PBE0-D3(BJ) relaxations and vibrations, in the DFT code (33 atoms): 4,011 s on 16 vCPUs (AMD EPYC).", "single points in four functionals, with PBE0's charges and bond orders, in the DFT code, 3 runs (33 atoms): 576 to 1,152 s each on 16 vCPUs (AMD EPYC).", "PBE0-D3(BJ) relaxations and vibrations, in the DFT code (17 atoms): 963 s on 8 vCPUs (AMD EPYC).", "single points in four functionals, with PBE0's charges and bond orders, in the DFT code, 2 runs (17 atoms): 633 to 819 s each on 8 vCPUs (AMD EPYC, Intel Xeon).", "PBE0-D3(BJ) relaxations and vibrations, in the DFT code (16 atoms): 90 s on 4 vCPUs (AMD EPYC).", "single points in four functionals, with PBE0's charges and bond orders, in the DFT code (16 atoms): 119 s on 4 vCPUs (AMD EPYC).", "PBE0-D3(BJ) single points of the two unrelaxed fragments, in the DFT code (17 atoms): 40 s on 8 vCPUs (AMD EPYC)."]}